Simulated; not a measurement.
{"formula": "C15H9F3O2", "space_group": "P2_1", "property": "effective masses", "method": {"name": "r²SCAN+rVV10 without spin–orbit coupling or phonons, as the bare bands' conductivity masses, averaged over each edge's carriers at 300 K", "program": "The DFT code and BoltzTraP2 26.3.1"}, "notes": ["A carrier's mass is the harmonic mean over directions.", "The distance to the next band is the least at one k-point, among the states within 0.1 eV of the edge.", "A density-of-states mass gives the effective density of states at 300 K, and can lie under the conductivity mass where a band isn't parabolic.", "Values are capped at 50 mₑ. A heavier mass is only rough, and the interpolation's noise can make it far too light.", "Coordinates of k are in the reciprocal axes of the conventional cell.", "The remaining notes are on the crystal's structure and ground state.", "In a crystal of molecules, the gap in r²SCAN+rVV10 was typically 35 to 45% narrower than by G₀W₀ in our tests."], "structure": {"cell": {"a": 4.192, "b": 11.38, "c": 12.342, "beta": 93.86}, "sites": [["C", "2a", 0.0229, 0, 0.3449], ["C", "2a", 0.0172, 0.2385, 0.3993], ["C", "2a", 0.1607, 0.5809, 0.715], ["C", "2a", 0.1691, 0.6996, 0.6901], ["C", "2a", 0.1912, 0.104, 0.9997], ["C", "2a", 0.2075, 0.0402, 0.4348], ["C", "2a", 0.2068, 0.1594, 0.4626], ["C", "2a", 0.2548, 0.0546, 0.9011], ["C", "2a", 0.2563, 0.2226, 0.0152], ["C", "2a", 0.3853, 0.1222, 0.8201], ["C", "2a", 0.3806, 0.2927, 0.9366], ["C", "2a", 0.3874, 0.6237, 0.3716], ["C", "2a", 0.4085, 0.2073, 0.5537], ["C", "2a", 0.4189, 0.065, 0.7142], ["C", "2a", 0.4474, 0.2417, 0.8386], ["H", "2a", -0.0208, 0.408, 0.6773], ["H", "2a", 0.0174, 0.3306, 0.421], ["H", "2a", 0.0909, 0.0536, 0.0636], ["H", "2a", 0.2001, 0.963, 0.8843], ["H", "2a", 0.2821, 0.5536, 0.418], ["H", "2a", 0.3181, 0.7594, 0.7393], ["H", "2a", 0.3526, 0.9773, 0.4816], ["H", "2a", 0.4206, 0.3854, 0.9521], ["H", "2a", 0.4618, 0.7962, 0.2242], ["O", "2a", 0.2896, 0.9718, 0.6899], ["O", "2a", 0.4288, 0.3119, 0.5733], ["F", "2a", 0.1386, 0.6899, 0.3239], ["F", "2a", 0.1925, 0.2722, 0.1102], ["F", "2a", 0.3409, 0.5426, 0.8027]], "relaxed_in": "r²SCAN+rVV10", "starting_structure": "a measured one from the Crystallography Open Database"}, "values": {"electron_mass_mₑ": 43, "electron_masses_by_direction_mₑ": {"along b": 30, "at 6° from a": 37, "at 6° from the normal to the ab plane": "over 50"}, "electron_density_of_states_mass_mₑ": 18, "effective_density_of_conduction_states_at_300_K_per_cm3": 1.9e+21, "conduction_bottom_at": "Γ", "distance_to_the_next_conduction_band_eV": 0.0, "hole_mass_mₑ": 18, "hole_masses_by_direction_mₑ": {"along a": 7.7, "along b": 30, "normal to the ab plane": "over 50"}, "hole_density_of_states_mass_mₑ": 16, "effective_density_of_valence_states_at_300_K_per_cm3": 1.5e+21, "valence_top_at": "zone-boundary point k = (0.5, 0, −0.5)", "distance_to_the_next_valence_band_eV": 0.0}, "ground_state": {"method": "r²SCAN+rVV10", "program": "dft", "energy_above_hull_meV_per_atom": 294, "magnetic_order": "none"}, "notes_on_the_results": {"notes": ["Electrons, whose edge lies at Γ: 30.2 mₑ along b, 36.7 at 6° from a and 110 at 6° from the normal to the ab plane, with a harmonic mean of 43.1. Their density-of-states mass, with all bands and valleys, is 17.7 mₑ. At the edge's own wavevector, the next band lies 0.03 eV higher. Among the states within 0.1 eV of the edge, that vertical distance falls to zero.", "Holes, whose edge lies at the zone-boundary point k = (0.5, 0, −0.5): 7.70 mₑ along a, 30.4 along b and 500 normal to the ab plane, with a harmonic mean of 18.2. Their density-of-states mass, with all bands and valleys, is 15.5 mₑ. Two bands meet at the edge, to within 5 meV."], "on_the_method": {"known_error": "We have no test on crystals of molecules or on bands as narrow as its electrons' and holes', whose masses depend strongly on the functional, and whose real carriers often hop as small polarons."}}, "run_times": {"this_property": ["r²SCAN+rVV10 single point with band energies, 4 runs (58 atoms, 20 k-points): from 34 s (bands at 181 k-points) to 85 s (bands at 320 k-points) on 16 vCPUs, summing to 4.1 min.", "BoltzTraP2, band interpolation and Boltzmann transport (58 atoms, 12 bands, 173 irreducible k-points): 4 s on 4 vCPUs (AMD EPYC).", "Together these used 66 vCPU-minutes."]}}